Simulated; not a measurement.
{"formula": "Cs3YF6", "space_group": "P2_1/c", "property": "band gap", "method": {"name": "HSE06, without phonons or spin–orbit coupling, but for the values that name the coupling", "program": "dft"}, "notes": ["Coordinates of k are in the reciprocal axes of the conventional cell."], "caution": "The crystal's structure or ground state is in some doubt; see the notes after the results.", "values": {"band_gap_eV": 8.31, "gap_type": "indirect", "valence_top_at": "zone-boundary point k = (0, 0.5, 0.5)", "conduction_bottom_at": "Γ", "least_direct_gap_eV": 8.35, "least_direct_gap_at": "Γ", "band_gap_with_spin_orbit_eV": 8.3}, "structure": {"cell": {"a": 6.886, "b": 7.093, "c": 11.937, "beta": 125.22}, "sites": [["Cs", "2a", 0, 0, 0], ["Cs", "4e", 0.2348, 0.0411, 0.748], ["Y", "2d", 0.5, 0, 0.5], ["F", "4e", 0.2064, 0.1752, 0.4594], ["F", "4e", 0.2683, 0.7537, 0.4366], ["F", "4e", 0.3857, 0.0479, 0.29]], "relaxed_in": "r²SCAN", "starting_structure": "a calculated one from the Open Quantum Materials Database"}, "ground_state": {"method": "r²SCAN", "program": "dft", "energy_above_hull_meV_per_atom": 7, "band_gap_eV": 7.09, "magnetic_order": "none"}, "notes_on_the_results": {"notes": ["The gap with spin–orbit coupling is HSE06's, less the 0.01 eV that the coupling takes from the gap in r²SCAN on this structure.", "The remaining notes are on the crystal's structure and ground state.", "The crystal lies 7 meV per atom above another structure of this formula, one built by analogy with a form of Cs₃ErCl₆, in space group C2/c."], "on_the_method": {"known_error": "In our tests on 19 halides to which it gave over 6 eV, HSE06 was 2 eV narrower than the measured gap on average."}}, "run_times": {"this_property": ["HSE06 single point with band energies (20 atoms, 12 k-points, bands at 7 k-points): 46 s on 16 vCPUs (Intel Xeon).", "r²SCAN+SOC single point with band energies (20 atoms, 24 k-points, with a search for the band edges over many further k-points): 33 s on 16 vCPUs (Intel Xeon).", "Together these used 21 vCPU-minutes.", "Of these, the runs added for a study of the band edges with spin–orbit coupling (methods run: r²SCAN+SOC) used 8.8 vCPU-minutes.", "A calculation may also rest on runs that weren't added for it."]}}